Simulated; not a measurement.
{"formula": "La6Zn5", "space_group": "Immm", "property": "orbital make-up of the electronic states", "method": {"name": "r²SCAN, with Löwdin's projections of the states", "program": "our DFT code", "known_error": "In our tests on 61 crystals, our DFT code and VASP agreed within 0.05 eV on a centre and 1 point on a share nine times in ten, but another choice of orbitals often changes a share by 10 to 60% of itself, and typically moves a centre by 0.1 eV, or by 0.3 for an early metal's d and 0.7 for a metal's p."}, "notes": ["Our DFT code projects the states on free atoms' orbitals, made orthogonal by Löwdin's method, and our own script averages over energy, so counts and shares are approximate.", "A shell's centre is the mean energy of the middle 80% of its filled states, over all its element's atoms, and its marks are the means around their 10% and 90% points. Its count includes its share of the bonds, so a formally empty shell has one too.", "In our tests against measurement (in arXiv:1505.05245 and arXiv:2007.11150), r²SCAN put the d states of Zn and Cd 1.6 to 3.2 eV too high.", "Energies are from the Fermi level, and states are counted down to −12 eV, or −17 for La 5d and Zn 3d. A shell may have gaps between its marks, so its centre is a mean and needn't be a level. Weight in a distant band can pull a mark far out, and the centre too.", "Densities of states are of both spins, and are converged to about 5%, except beside narrow peaks and in dips. Those at the Fermi level are averaged over about 0.1 eV, so beside a steep edge they take in its tail.", "The rest of the states lies in shells that aren't named, such as most elements' outer s, or in no orbital, as between the atoms. Most metals' empty p shells aren't projected on, so their neighbours' counts and shares take in part of that weight.", "The d shell of La is wide enough to take in part of the neighbours' states, so its weight in the filled states and at the Fermi level can be too high.", "The f shell of La is empty in the free atom, so its count is mixed in from other states, and its weight in the filled states and at the Fermi level depends much on the projection."], "values": {"filled_shells": {"La 5d": {"electrons_per_atom": 2.6, "centre_eV": -1.39, "lower_mark_eV": -4.2, "upper_mark_eV": -0.2}, "La 4f": {"electrons_per_atom": 0.1, "centre_eV": -0.89, "lower_mark_eV": -3.8, "upper_mark_eV": -0.1}, "Zn 3d": {"electrons_per_atom": 9.9, "centre_eV": -7.13, "lower_mark_eV": -7.2, "upper_mark_eV": -7.0}}, "states_at_the_fermi_level_per_eV_per_atom": 1.05, "mean_states_per_eV_per_atom_in_ranges_from_the_fermi_level": {"−1.5 to 0 eV": 0.9, "−0.3 to 0 eV": 1.07, "0 to 0.3 eV": 1.1, "0 to 1.5 eV": 1.11}, "shares_at_the_fermi_level_percent": {"La 5d": 78, "La 4f": 6, "Zn 3d": 1, "the rest": 15}, "states_at_the_fermi_level_per_eV_per_atom_of_its_element": {"La 5d": 1.49, "La 4f": 0.12, "Zn 3d": 0.022}}, "structure": {"cell": {"a": 5.237, "b": 7.533, "c": 15.693}, "sites": [["La", "4g", 0, 0.2491, 0], ["La", "8l", 0, 0.2472, 0.3374], ["Zn", "2b", 0, 0.5, 0.5], ["Zn", "4i", 0, 0, 0.1702], ["Zn", "4j", 0.5, 0, 0.3252]], "relaxed_in": "r²SCAN", "starting_structure": "a calculated one from the Alexandria database"}, "ground_state": {"method": "r²SCAN", "program": "our DFT code", "energy_above_hull_meV_per_atom": 41, "magnetic_order": "none"}, "notes_on_the_results": {"notes": ["Within 1.5 eV of the Fermi level the density of states, per eV and atom and averaged over about 0.1 eV, is highest (2.00) at +1.25 eV. Within 1.5 eV of the Fermi level it is lowest (0.50) at +0.80 eV."]}, "run_times": {"this_property": ["Our DFT code, r²SCAN single point with density of states (11 atoms, 7×7×7 k-mesh, 13×13×13 k-mesh for the density of states): 68 s on 16 vCPUs (AMD EPYC)."]}}